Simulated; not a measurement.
{"formula": "RbTl2PuF6", "space_group": "P2_1/c", "property": "magnetic ordering temperature, exchange couplings and magnons", "method": {"name": "r²SCAN+U (U = 1 eV on Pu) fit to collinear orders' energies, with a classical Monte Carlo", "program": "The DFT code and UppASD 6.0.2", "known_error": "Our tests had too few crystals with such spins to give its error."}, "notes": ["These values belong to the calculated collinear order, which may well not be the real one, and another order would have others.", "The couplings are from the energies of collinear orders, with the relaxed crystal held. 15 runs were made, in cells of up to 40 atoms. The k-meshes have 12 to 24 points.", "The Curie–Weiss temperature is much rougher than an ordering temperature, and can have the wrong sign where couplings compete.", "With the same couplings, quantum spins S would have mean-field and Curie–Weiss temperatures (S + 1)/S times as large as these classical ones.", "With a U the couplings and magnons may still be too strong. Classical spins order too low, which can hide that in the temperature.", "The remaining notes are on the crystal's structure and ground state.", "With spin–orbit coupling a gap in r²SCAN+U is usually too narrow, so it needn't be nearer the real one than the gap without.", "r²SCAN+U can choose the wrong magnetic order, or give one to a crystal that really has none."], "caution": "The crystal's structure or ground state is in some doubt; see the notes after the results.", "values": {"curie_temperature_K": null}, "structure": {"cell": {"a": 6.554, "b": 7.086, "c": 11.349, "beta": 124.69}, "sites": [["Rb", "2a", 0, 0, 0], ["Tl", "4e", 0.2204, 0.0441, 0.7298], ["Pu", "2d", 0.5, 0, 0.5], ["F", "4e", 0.1705, 0.149, 0.4846], ["F", "4e", 0.2238, 0.7544, 0.4108], ["F", "4e", 0.3997, 0.0863, 0.2789]], "relaxed_in": "r²SCAN+U (U = 1 eV on Pu)", "starting_structure": "a calculated one from the Alexandria database"}, "ground_state": {"method": "r²SCAN+U", "program": "dft", "energy_above_hull_meV_per_atom": 67, "magnetic_order": "ferromagnetic", "kind_of_order_is_decided_in_this_method": false}, "notes_on_the_results": {"notes": ["Because of the f moments of Pu, none of the figures below is given as a value.", "They are fitted to E = −Σ J e·e over pairs of unit vectors, so a positive J favours parallel spins. There are 5 couplings, out to 9.3 Å, which take in those of longer bonds. Of the couplings, 2 are too small to tell from none, and taken as none. The fit misses the energies by 0.00 meV per spin, where those energies span 0.07 meV per spin. The spins are Pu 5.0 μB, by the orders' net moments. Spin–orbit coupling is left out, and the functional describes the f moments of Pu badly, so what follows may be far from the truth.", "The chief couplings in meV, each with the first atom's number of such neighbours: Pu–Pu +0.01 (2 at 6.55 Å), +0.01 (4 at 6.69 Å), +0.01 (4 at 6.74 Å).", "All of one atom's couplings add up to: Pu +0.09 meV.", "In the model this order is stable against every small turn, so no spiral, canting or other order lies lower.", "In a classical Monte Carlo (UppASD) it orders at 0.27 K, against 0.35 K in mean field. The Curie–Weiss temperature is +0.35 K for these classical spins.", "Magnons, by UppASD's linear spin-wave theory without anisotropy: their band is 0.06 meV wide, and the stiffness D of ħω = Dq² is 0.26 meV Å², the geometric mean of three principal values that run from 0.17 to 0.35. That is an exchange stiffness A of 0.00 pJ/m.", "The remaining notes are on the crystal's structure and ground state.", "The ground state's moments on plutonium are the spins alone, without the orbital moments that spin–orbit coupling brings. The real moments on plutonium, and their order, may be quite different, or they may vanish.", "The magnetic order is undecided, since the lowest states are too close to rank with confidence.", "The gap depends on the order: in r²SCAN+U and on the same k-points, another state, with opposed spins and no net moment, has a gap that is 0.05 eV wider."]}, "run_times": {"this_property": ["r²SCAN+U single point, 14 runs (spin-polarised): from 41 s (20 atoms, 24 k-points) to 2.4 min (40 atoms, 12 k-points) on 16 vCPUs, summing to 21 min.", "r²SCAN+U single point (20 atoms, 24 k-points, spin-polarised): 78 s on 4 vCPUs (Intel Xeon).", "UppASD, classical Heisenberg Monte Carlo temperature scan with the model's ground state and spin waves (2 spins and 10 couplings per cell, supercells of some thousands of spins): 21 s on 16 vCPUs (AMD EPYC).", "Together these used 5.7 vCPU-hours."]}}